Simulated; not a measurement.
{"formula": "C20H18OS", "space_group": "P2_1", "property": "orbital make-up of the electronic states", "method": {"name": "r²SCAN+rVV10, with Löwdin's projections of the states", "program": "our DFT code", "known_error": "In our tests on 61 crystals, our DFT code and VASP agreed within 0.05 eV on a centre and 1 point on a share nine times in ten, but another choice of orbitals often changes a share by 10 to 60% of itself, and typically moves a centre by 0.1 eV, or by 0.3 for an early metal's d and 0.7 for a metal's p."}, "notes": ["Our DFT code projects the states on free atoms' orbitals, made orthogonal by Löwdin's method, and our own script averages over energy, so counts and shares are approximate.", "A shell's centre is the mean energy of the middle 80% of its filled states, over all its element's atoms, and its marks are the means around their 10% and 90% points. Its count includes its share of the bonds, so a formally empty shell has one too.", "What a shell has below the lowest energy that is counted, as in the 2s bands of N, O and F, is left out, so its count can be short.", "Energies are from the valence-band top, and states are counted down to −12 eV. A shell may have gaps between its marks, so its centre is a mean and needn't be a level. Weight in a distant band can pull a mark far out, and the centre too.", "The shares of the highest filled and the lowest empty state are means over any states that are degenerate with them. Those within 0.3 eV can differ, since a flatter band nearby can outweigh that state.", "The rest of the states lies in shells that aren't named, such as most elements' outer s, or in no orbital, as between the atoms.", "The remaining notes are on the crystal's structure and ground state.", "In a crystal of molecules, the gap in r²SCAN+rVV10 was typically 35 to 45% narrower than by G₀W₀ in our tests."], "values": {"filled_shells": {"C 2p": {"electrons_per_atom": 2.8, "centre_eV": -4.49, "lower_mark_eV": -8.9, "upper_mark_eV": -1.1}, "H 1s": {"electrons_per_atom": 0.7, "centre_eV": -5.35, "lower_mark_eV": -9.2, "upper_mark_eV": -2.5}, "O 2p": {"electrons_per_atom": 4.6, "centre_eV": -3.26, "lower_mark_eV": -6.6, "upper_mark_eV": -0.2}, "S 3p": {"electrons_per_atom": 3.7, "centre_eV": -3.44, "lower_mark_eV": -7.2, "upper_mark_eV": -0.9}}, "shares_within_0.3_eV_of_the_valence_band_top_percent": {"C 2p": 66, "O 2p": 25, "S 3p": 6, "H 1s": 2, "the rest": 2}, "shares_within_0.3_eV_of_the_conduction_band_bottom_percent": {"C 2p": 76, "O 2p": 11, "S 3p": 6, "H 1s": 2, "the rest": 4}, "shares_of_the_highest_filled_state_percent": {"C 2p": 75, "S 3p": 14, "O 2p": 8, "H 1s": 1, "the rest": 1}, "shares_of_the_lowest_empty_state_percent": {"C 2p": 76, "O 2p": 10, "S 3p": 6, "H 1s": 3, "the rest": 5}}, "structure": {"cell": {"a": 9.086, "b": 9.273, "c": 9.687, "beta": 116.32}, "sites": [["C", "2a", 0.0305, 0, 0.0957], ["C", "2a", 0.0368, 0.6233, 0.7119], ["C", "2a", 0.0616, 0.5981, 0.8684], ["C", "2a", 0.0674, 0.6962, 0.498], ["C", "2a", 0.1119, 0.1533, 0.5635], ["C", "2a", 0.132, 0.1077, 0.4195], ["C", "2a", 0.1498, 0.6703, 0.665], ["C", "2a", 0.1639, 0.6332, 0.1328], ["C", "2a", 0.1744, 0.6738, 1.0023], ["C", "2a", 0.2116, 0.3556, 0.4776], ["C", "2a", 0.2297, 0.283, 0.6269], ["C", "2a", 0.2567, 0.2194, 0.4143], ["C", "2a", 0.3263, 0.6918, 0.759], ["C", "2a", 0.3368, 0.2366, 0.0585], ["C", "2a", 0.4071, 0.2267, 0.6926], ["C", "2a", 0.4028, 0.8172, 0.743], ["C", "2a", 0.4111, 0.11, 0.0441], ["C", "2a", 0.4221, 0.5882, 0.8665], ["C", "2a", 0.4255, 0.1821, 0.546], ["C", "2a", 0.4308, 0.34, 0.1652], ["H", "2a", 0.0876, 0.3948, 0.4054], ["H", "2a", 0.1214, 0.9261, 0.173], ["H", "2a", 0.1394, 0.0694, 0.651], ["H", "2a", 0.1766, -0.0026, 0.4239], ["H", "2a", 0.2018, 0.3486, 0.7057], ["H", "2a", 0.2293, 0.6738, 0.2487], ["H", "2a", 0.2064, 0.2541, 0.9881], ["H", "2a", 0.258, 0.7558, 1.0001], ["H", "2a", 0.2554, 0.2282, 0.3017], ["H", "2a", 0.2985, 0.4441, 0.4984], ["H", "2a", 0.3306, 0.8973, 0.6588], ["H", "2a", 0.3392, 0.0282, 0.9617], ["H", "2a", 0.3741, 0.4388, 0.1774], ["H", "2a", 0.3653, 0.4904, 0.8811], ["H", "2a", 0.4296, 0.1382, 0.7737], ["H", "2a", 0.4553, 0.0678, 0.5454], ["H", "2a", 0.4925, 0.3135, 0.7545], ["H", "2a", 0.4782, 0.7439, 0.4659], ["O", "2a", 0.1299, 0.7459, 0.4193], ["S", "2a", 0.0211, 0.4991, 0.096]], "relaxed_in": "r²SCAN+rVV10", "starting_structure": "a measured one from the Crystallography Open Database"}, "ground_state": {"method": "r²SCAN+rVV10", "program": "our DFT code", "energy_above_hull_meV_per_atom": 160, "magnetic_order": "none"}, "run_times": {"this_property": ["Our DFT code, r²SCAN+rVV10 single point with density of states (80 atoms, 3×3×3 k-mesh, 294-point k-mesh for the density of states): 9.4 min on 16 vCPUs (Intel Xeon)."]}}